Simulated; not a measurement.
{"series": "AlH*, on the clean faces of conductors", "what_changes": "the face", "about": "These values are gathered from the members' own records, and the series may have further members that aren't given here. A pair of members is compared in the methods that have both. The methods disagree on it if two put it in opposite orders, each by more than any stated margin, and it's otherwise too close to tell if one is within that margin. Signs are counted likewise. A percentage is null where the mean size is within the margin. Agreement between methods doesn't show that they're right.", "quantities": [{"quantity": "the energy of Al(solid) + 0.5 H2(g) → AlH*, in eV", "methods_and_checks": ["Plane-wave PAW DFT. rev-vdW-DF2 made the structures and vibrations, from starts that learned potentials proposed, and r²SCAN+rVV10, optB88-vdW and RPBE are single points on those structures. optB88-vdW is close kin to rev-vdW-DF2, so their agreement shows little, and RPBE has no dispersion, so it binds large fragments too weakly. A star marks what is adsorbed. Each fragment is alone in its cell on a clean face, where a film that grows is crowded and rough. Energies are electronic, with no zero-point energy unless they say so. Against 9 binding energies of H, O and small molecules on Ru, Rh and Ir, derived from measurements, the mean absolute error was 0.33 eV (29% of the mean size) in rev-vdW-DF2, 0.49 (43%) in r²SCAN+rVV10, 0.33 (29%) in optB88-vdW and 0.29 (25%) in RPBE. In rev-vdW-DF2, all of them were too strong. RPBE's error is mostly that of NH₃ and two alkanes, which it binds too weakly or not at all. In rev-vdW-DF2, 7 differences between them of over 0.2 eV (0.61 on average) were 25% off, and 100% had the right sign. So rev-vdW-DF2 missed our pass mark (0.2 eV and 25%, with differences under 50% off and 85% right in sign). Trends between faces are barely tested. No measured case had a halogen, a precursor or a large ligand, or was on Mo or a compound. In all 26 whole reactions that were checked against tabulated enthalpies (of metal halides, carbonyls and RuO₄), all four methods put the way from the gaseous precursor to the film too far uphill, by a mean 1.6 to 1.9 eV a molecule (47% to 57% of the mean size). Their spread doesn't show this error, and how it's shared among the steps is unknown."], "members": [{"member": "Al₃Sc(111)", "rev-vdW-DF2": -0.13, "r²SCAN+rVV10": -0.18, "optB88-vdW": -0.22, "RPBE": -0.02}, {"member": "Al₃Ta(110)", "rev-vdW-DF2": 0.42, "r²SCAN+rVV10": 0.55, "optB88-vdW": 0.37, "RPBE": 0.53}, {"member": "Al₃Ti(110)", "rev-vdW-DF2": -0.16, "r²SCAN+rVV10": -0.17, "optB88-vdW": -0.21, "RPBE": -0.05}, {"member": "Co(0001)", "rev-vdW-DF2": -0.76, "r²SCAN+rVV10": -0.69, "optB88-vdW": -0.85, "RPBE": -0.48}, {"member": "CoAl(110)", "rev-vdW-DF2": -1.05, "r²SCAN+rVV10": -1.13, "optB88-vdW": -1.11, "RPBE": -0.86}, {"member": "Cu(111)", "rev-vdW-DF2": -0.21, "r²SCAN+rVV10": -0.24, "optB88-vdW": -0.31, "RPBE": 0.01}, {"member": "D0₂₃-ZrAl₃(110)", "rev-vdW-DF2": -0.05, "r²SCAN+rVV10": -0.09, "optB88-vdW": -0.09, "RPBE": 0.01}, {"member": "Ir(111)", "rev-vdW-DF2": -1.72, "r²SCAN+rVV10": -1.85, "optB88-vdW": -1.8, "RPBE": -1.41}, {"member": "IrAl(110)", "note": "In DFT 1 of its 2 starts didn't stay whole, and the lowest of those became Al* + H*, so this minimum may be a high and short-lived one, whose energy is no guide to how strongly the face binds it.", "rev-vdW-DF2": -1.39, "r²SCAN+rVV10": -1.53, "optB88-vdW": -1.45, "RPBE": -1.21}, {"member": "Mo(110)", "note": "In DFT 1 of its 4 starts didn't stay whole, and the lowest of those became Al* + H*, so this minimum may be a high and short-lived one, whose energy is no guide to how strongly the face binds it.", "rev-vdW-DF2": -0.86, "r²SCAN+rVV10": -0.86, "optB88-vdW": -0.9, "RPBE": -0.57}, {"member": "Ni(111)", "rev-vdW-DF2": -1.05, "r²SCAN+rVV10": -0.9, "optB88-vdW": -1.15, "RPBE": -0.74}, {"member": "NiAl(100)", "rev-vdW-DF2": -0.77, "r²SCAN+rVV10": -0.74, "optB88-vdW": -0.89, "RPBE": -0.76}, {"member": "NiAl(110)", "rev-vdW-DF2": -0.43, "r²SCAN+rVV10": -0.52, "optB88-vdW": -0.5, "RPBE": -0.28}, {"member": "Ni₂Al₃(10-11)", "rev-vdW-DF2": -0.29, "r²SCAN+rVV10": -0.29, "optB88-vdW": -0.41, "RPBE": -0.24}, {"member": "Pt(111)", "rev-vdW-DF2": -2.06, "r²SCAN+rVV10": -2.21, "optB88-vdW": -2.17, "RPBE": -1.72}, {"member": "Rh(111)", "rev-vdW-DF2": -1.44, "r²SCAN+rVV10": -1.49, "optB88-vdW": -1.54, "RPBE": -1.12}, {"member": "RhAl(110)", "rev-vdW-DF2": -1.05, "r²SCAN+rVV10": -1.11, "optB88-vdW": -1.12, "RPBE": -0.85}, {"member": "Ru(0001)", "rev-vdW-DF2": -1.24, "r²SCAN+rVV10": -1.32, "optB88-vdW": -1.26, "RPBE": -0.81}, {"member": "RuAl(100)", "rev-vdW-DF2": 0.22, "r²SCAN+rVV10": 0.44, "optB88-vdW": 0.13, "RPBE": 0.31}, {"member": "RuAl(110)", "rev-vdW-DF2": -1.29, "r²SCAN+rVV10": -1.39, "optB88-vdW": -1.3, "RPBE": -0.95}, {"member": "W(110)", "rev-vdW-DF2": -0.99, "r²SCAN+rVV10": -1.1, "optB88-vdW": -1.01, "RPBE": -0.73}, {"member": "γ-TiAl(110)", "rev-vdW-DF2": -0.49, "r²SCAN+rVV10": -0.54, "optB88-vdW": -0.54, "RPBE": -0.36}, {"member": "η₂-CuAl(001)", "rev-vdW-DF2": -0.24, "r²SCAN+rVV10": -0.11, "optB88-vdW": -0.37, "RPBE": -0.04}, {"member": "θ-CuAl₂(001)", "rev-vdW-DF2": -0.06, "r²SCAN+rVV10": 0.01, "optB88-vdW": -0.14, "RPBE": 0.04}, {"member": "θ-CuAl₂(101)", "rev-vdW-DF2": 0.07, "r²SCAN+rVV10": -0.01, "optB88-vdW": 0.04, "RPBE": 0.1}], "agreement": {"margin": 0.05, "all methods but RPBE": {"on_each_member's_sign": {"agree": 22, "disagree": 0, "too_close_to_tell": 3}, "on_each_pair's_order": {"agree": 277, "disagree": 4, "too_close_to_tell": 19}}, "all methods": {"on_each_member's_sign": {"agree": 18, "disagree": 0, "too_close_to_tell": 7}, "on_each_pair's_order": {"agree": 267, "disagree": 7, "too_close_to_tell": 26}}, "r²SCAN+rVV10 against rev-vdW-DF2": {"on_each_member's_sign": {"agree": 22, "disagree": 0, "too_close_to_tell": 3}, "on_each_pair's_order": {"agree": 279, "disagree": 3, "too_close_to_tell": 18}, "mean_difference": -0.018, "mean_absolute_difference_as_percent_of_the_mean_size": 11.1, "mean_absolute_difference_in_changes_between_members_as_percent_of_their_mean_size": 14.7}, "optB88-vdW against rev-vdW-DF2": {"on_each_member's_sign": {"agree": 23, "disagree": 0, "too_close_to_tell": 2}, "on_each_pair's_order": {"agree": 286, "disagree": 0, "too_close_to_tell": 14}, "mean_difference": -0.0712, "mean_absolute_difference_as_percent_of_the_mean_size": 9.7, "mean_absolute_difference_in_changes_between_members_as_percent_of_their_mean_size": 5.3}, "RPBE against rev-vdW-DF2": {"on_each_member's_sign": {"agree": 19, "disagree": 0, "too_close_to_tell": 6}, "on_each_pair's_order": {"agree": 274, "disagree": 1, "too_close_to_tell": 25}, "mean_difference": 0.193, "mean_absolute_difference_as_percent_of_the_mean_size": 26.1, "mean_absolute_difference_in_changes_between_members_as_percent_of_their_mean_size": 17.7}}}]}